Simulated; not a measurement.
{"formula": "Sc5Mg4Ti", "space_group": "P4/mmm", "property": "relaxed structure and formation energy", "method": {"name": "r²SCAN", "program": "dft", "known_error": "On alloys and other crystals with few anions or none in our tests, it missed measured formation enthalpies by 0.05 eV per atom and volumes by 1.5% on average. Its competing phases and elements may have used any of our builds. Put on one zero, their energies agreed within 0.13 meV per atom in nine of ten, but about one magnetic run in fifty ended in another state."}, "notes": ["A learned potential took the relaxation's first steps, and DFT finished it. No distortion of lower symmetry was looked for, except any that an order of spins or orbitals brings, so the crystal may be unstable against one.", "The hull is built from a list of measured and predicted phases of these elements, in the same method. Most of those were relaxed by a learned potential and then loosely by DFT, which in a few left the potential's cell as it was.", "In our tests the cohesive energies of 22 transition metals missed by 0.4 eV per atom on average, and a compound carries its elements' errors in proportion.", "The states at the Fermi level are averaged over about 0.1 eV.", "A label such as Sc1 counts that element's sites, in the structure's order.", "The formation energy is relative to hcp Sc (ferromagnetic in r²SCAN, unlike the real metal; the moments lower that metal by about 40 meV per Sc atom), hcp Mg and ω-Ti (lower in r²SCAN than its usual form).", "Our list of phases has no other structure of this formula, so none was compared."], "structure": {"cell": {"a": 3.223, "c": 22.011}, "sites": [["Sc", "1a", 0, 0, 0], ["Sc", "2g", 0, 0, 0.204], ["Sc", "2g", 0, 0, 0.4102], ["Mg", "2h", 0.5, 0.5, 0.102], ["Mg", "2h", 0.5, 0.5, 0.3053], ["Ti", "1d", 0.5, 0.5, 0.5]], "relaxed_in": "r²SCAN", "before_relaxation": {"source": "a calculated one from the Alexandria database", "space_group": "P4/mmm", "cell": {"a": 3.209, "c": 22.148}, "sites": [["Sc", "1a", 0, 0, 0], ["Sc", "2g", 0, 0, 0.2034], ["Sc", "2g", 0, 0, 0.4103], ["Mg", "2h", 0.5, 0.5, 0.1018], ["Mg", "2h", 0.5, 0.5, 0.3047], ["Ti", "1d", 0.5, 0.5, 0.5]]}}, "values": {"formation_energy_eV_per_atom": 0.005, "energy_above_hull_meV_per_atom": 38, "cohesive_energy_eV_per_atom": 3.16, "band_gap_eV": 0.0, "states_at_fermi_level_per_eV_per_atom": 0.78, "unenhanced_sommerfeld_coefficient_mJ_per_K2_per_mol_of_atoms": 1.85, "density_g_per_cm3": 2.69, "volume_Å3_per_atom": 22.87, "magnetic_order": "none", "dimensions_of_bonding": 3, "is_polar": false, "nearest_neighbours_Å": {"Sc–Ti": 3.02, "Sc–Mg": 3.19}, "neighbours": {"Sc1": "8 Mg at 3.20 Å and 4 Sc at 3.22 Å [cuboctahedron]", "Sc2": "8 Mg (4 at 3.19 and 4 at 3.20 Å) and 4 Sc at 3.22 Å [cuboctahedron]", "Sc3": "4 Ti at 3.02 Å, 4 Sc at 3.22 Å and 4 Mg at 3.24 Å [cuboctahedron]", "Mg1": "8 Sc at 3.20 Å and 4 Mg at 3.22 Å [cuboctahedron]", "Mg2": "8 Sc (4 at 3.19 and 4 at 3.24 Å) and 4 Mg at 3.22 Å [cuboctahedron]", "Ti": "8 Sc at 3.02 Å and 4 Ti at 3.22 Å [cuboctahedron]"}, "lowest_mixture_of_other_formulas": [{"formula": "Sc4Mg3", "space_group": "I4/mmm", "share_of_atoms": 0.7, "formation_energy_eV_per_atom": -0.036, "structure_is_from": "Alexandria"}, {"formula": "ScMg", "space_group": "Pm-3m", "share_of_atoms": 0.2, "formation_energy_eV_per_atom": -0.039, "structure_is_from": "the Materials Project"}, {"formula": "Ti", "share_of_atoms": 0.1}], "energy_above_that_mixture_meV_per_atom": 38}, "notes_on_the_results": {"notes": ["No lower state came from starting with parallel or opposed spins. The first, coarse run had moments, which died in the relaxation."]}, "run_times": {"relaxation_and_ground_state": ["The learned potential PET-MAD, first guess at the structure, which DFT may not use (10 atoms): 20 s on 4 vCPUs (AMD EPYC).", "r²SCAN single point, 9 runs (10 atoms): from 11 s (144 k-points, light settings) to 27 s (144 k-points, spin-polarised, light settings) on 4 vCPUs (AMD EPYC), summing to 2.8 min.", "r²SCAN single point, 4 runs (20 atoms, spin-polarised, light settings): from 11 s (72 k-points) to 22 s (98 k-points) on 16 vCPUs (AMD EPYC), summing to 62 s.", "r²SCAN relaxation, 2 runs (10 atoms, 162 k-points, spin-polarised, 5 steps): 18 to 20 s each on 16 vCPUs (AMD EPYC).", "r²SCAN single point with band energies (10 atoms, 196 k-points, bands at 120 k-points): 9 s on 16 vCPUs (AMD EPYC).", "Together these used 41 vCPU-minutes."]}}